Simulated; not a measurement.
{"formula": "KCuSe", "space_group": "P6_3/mmc", "property": "lattice thermal conductivity", "of": {"temperature_K": 600}, "method": {"name": "the phonons' Boltzmann equation with three-phonon, four-phonon and isotope scattering, and wave-like tunnelling between branches, on forces from r²SCAN", "program": "The DFT code, phono3py 4.13 and FourPhonon 1.3, with our own scripts for the force constants", "known_error": "In our tests near 300 K, some in PBEsol, crystals that were too anharmonic for this method or had imaginary modes came out at 0.3 to 4 times the measured value."}, "notes": ["Wavevectors q are in the reciprocal axes of the conventional cell.", "The remaining notes are on the crystal's structure and ground state.", "A real form can lie above another if it is made at high pressure or temperature. DFT can also misrank two forms, as r²SCAN puts rutile above anatase, and hcp Co above bcc.", "r²SCAN puts Cu's and Ag's filled d levels too high, so such a compound's gap is typically 0.6 to 1.1 eV too narrow, and can close."], "caution": "Some of these results are doubtful; see the notes after them.", "structure": {"cell": {"a": 4.157, "c": 9.654}, "sites": [["K", "2a", 0, 0, 0], ["Cu", "2c", "1/3", "2/3", 0.25], ["Se", "2d", "1/3", "2/3", 0.75]], "relaxed_in": "r²SCAN", "starting_structure": "a measured one from the Crystallography Open Database"}, "values": {"conductivity_W_per_m_K": null}, "ground_state": {"method": "r²SCAN", "program": "dft", "energy_above_hull_meV_per_atom": 13, "magnetic_order": "none"}, "notes_on_the_results": {"notes": ["The conductivity isn't settled, since in displacements as large as thermal motion's at 600 K the cubic forces are 38.2% of the harmonic ones, and we trust force constants of the lattice at rest only up to 30%. Its phonons' widths are on average 6.4% of their frequencies. The fitted force constants give no imaginary phonon.", "The solution itself came to 1.32 W/(m K), as a mean over directions. That and the figures below may be far off, and count as no values. In our tests, crystals that were too anharmonic mostly came out at 0.4 to 0.9 times their measured conductivities, but CuI at 4 times. The force constants were fitted to the forces in 92 randomly displaced supercells, with Born charges found by perturbation theory with r²SCAN.", "By direction, the solution came to 1.62 W/(m K) in the plane of a and b, and 0.70 along c.", "The heat capacity is 1.71 MJ/(m³ K). In displacements as large as classical thermal motion's, the cubic forces are 38% of the harmonic ones. The strongest bonds set that figure, which says little of a loosely held atom. Over all the modes, most of which carry little heat, the phonons' widths are on average 6.4% of their frequencies, and would be 4.2% without four-phonon scattering. Four-phonon collisions make 21% of the scattering of those that carry the heat.", "Half of the heat is carried by phonons below 52 cm⁻¹, and nine tenths below 105, in a spectrum that reaches 221. Half is carried by free paths of over 10 nm, in modes that hold 1.1% of the heat capacity. Half is carried by phonons that are faster than 2.4 km/s, and half by those that live longer than 3.8 ps. These medians follow whichever modes still carry the heat, so more scattering can raise them. Those figures are of the mean over directions. In the worst one, half of the heat is carried by modes that hold 0.48% of the heat capacity, and the carriers' velocities have a median component that way of 1.6 km/s, and their lifetimes a median of 4.2 ps. In the best, those are 0.69%, 2.0 km/s and 3.5 ps.", "By frequency, in steps of 20 cm⁻¹ from zero, the shares of the heat are 13, 23, 25, 19, 8, 7 and 3%, with 3% above 140. By branch, counted from the lowest at each wavevector, the first 6 carry 13, 22, 26, 10, 11 and 6%, and the other 12 together 11%.", "These are the 8 modes with the largest shares of the heat on this mesh of 2,023 wavevectors, each with its number of equivalent wavevectors, its frequency, speed and lifetime, and their joint share: branch 3 at q = (1/17, 0, 0), ×6, 27 cm⁻¹, 4.9 km/s, 23 ps, 7.1%; branch 2 at q = (1/17, 0, 0), ×6, 15 cm⁻¹, 2.7 km/s, 43 ps, 4.1%; branch 3 at q = (1/17, 0, 1/7), ×12, 30 cm⁻¹, 4.5 km/s, 7.2 ps, 3.1%; branch 1 at q = (1/17, 0, 1/7), ×12, 18 cm⁻¹, 2.4 km/s, 20 ps, 2.6%; branch 3 at q = (0, 0, 1/7), ×2, 17 cm⁻¹, 3.4 km/s, 50 ps, 2.4%; branch 3 at q = (1/17, 1/17, 1/7), ×12, 48 cm⁻¹, 4.4 km/s, 6.3 ps, 2.2%; branch 4 at q = (2/17, 1/17, 1/7), ×24, 69 cm⁻¹, 4.0 km/s, 4.3 ps, 2.2%; branch 3 at q = (2/17, 0, 1/7), ×12, 55 cm⁻¹, 4.5 km/s, 5.9 ps, 2.0%. The modes nearest Γ also stand for the longer waves that the mesh misses, so their shares, and those of the lowest frequencies, depend on the mesh. The four-phonon rates are sampled at random, so the lifetime and share of a mode that is scattered mostly that way can be far off.", "It would be 30% higher without four-phonon scattering, 1% higher with one isotope of each element, and 1% lower by relaxation times, which treat every collision as resisting the flow. Tunnelling between modes gives 8% of it, or 0.10 W/(m K), which is left out of the shares of the heat above. Our own correction for the longest sound waves, which phono3py's mesh samples poorly, gives 9% of the conductivity. In grains of 100 nm, whose walls scatter every phonon, it is 1.09 W/(m K), or 83% as much. That includes 0.10 W/(m K) of tunnelling, which was calculated again with the walls' scattering added to the modes' widths. Of the heat in those grains, tunnelling aside, half is carried below 58 cm⁻¹ and nine tenths below 110, and the lowest three branches carry 55%. With tunnelling, the conductivity within such a grain is 1.35 W/(m K) along a, 1.35 along b and 0.56 along c. Tunnelling isn't calculated again for the mean values without four-phonon scattering and with one isotope of each element, but is held at 0.10 W/(m K).", "By the fitted force constants, the lowest optical mode at Γ is 51 cm⁻¹, moving the atoms mostly perpendicular to c, with 53% of its kinetic energy on Se and 47% on Cu; and the lowest mode of the waves that double the cell, at A, is 34 cm⁻¹, moving the atoms mostly perpendicular to c, with 46% of its kinetic energy on Se, 39% on Cu and 15% on K. Under 40 cm⁻¹ the fit can be off by tens of cm⁻¹, and can hide a weak instability. A mode can be low because its atoms are heavy, so these shares needn't show which atom is held most loosely.", "At 600 K its phonons are strongly damped. Heat then also shifts their frequencies, which is left out, and can change the value by a third or more.", "A separate calculation of its harmonic spectrum, by frozen waves, found no imaginary mode at its own wavevectors.", "The remaining notes are on the crystal's structure and ground state.", "Another structure of this formula, one from Alexandria in space group Cmcm, lies 8 meV per atom below the crystal."]}, "run_times": {"this_property": ["Drawing of randomly displaced supercells: 1 s on 4 vCPUs (AMD EPYC).", "r²SCAN single point, 90 runs: from 13 s (18 atoms, 16 k-points) to 38 s (30 atoms, 12 k-points) on 4 vCPUs (AMD EPYC), summing to 37 min.", "r²SCAN single point, 6 runs: from 12 s (18 atoms, 48 k-points) to 30 s (30 atoms, 36 k-points) on 16 vCPUs (AMD EPYC), summing to 1.9 min.", "r²SCAN DFPT permittivity and Born charges with their ground state (6 atoms, 324 k-points, further k-points of its own for the field's response): 24 s on 16 vCPUs (AMD EPYC).", "phono3py and FourPhonon, phonon Boltzmann transport with three-phonon scattering and randomly sampled four-phonon processes, after a fit of force constants to given forces (6 atoms, 2,023 three-phonon q-points): 2.9 min on 16 vCPUs (AMD EPYC).", "Together these used 3.9 vCPU-hours."]}}